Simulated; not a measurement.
{"formula": "CsRbAuF6", "space_group": "Cm", "property": "electric field gradients and quadrupole couplings", "method": {"name": "r²SCAN", "program": "dft", "known_error": "These runs use the DFT code's usual PAW data, as the ground state did."}, "notes": ["The gradients are for atoms at rest. Vzz is the tensor's principal value of largest size. A coupling is the size of eQVzz/h, for the isotope's tabulated quadrupole moment Q (Stone, IAEA, INDC(NDS)-0833, 2021). A site's number counts its element's sites in the structure's order.", "Spin–orbit coupling is left out, which can move the gradients at and beside Au. In our tests it moved some heavy elements' by next to nothing, and Bi's in Bi₂Se₃ by over half.", "The gradients are those of the magnetic state, whose order, uneven filling of the orbitals or slight distortion can give a site a gradient or an asymmetry that the structure's symmetry forbids. Where it makes a site's atoms differ, the largest is given. An NQR line leaves out the hyperfine field of that order, which would split it.", "The remaining notes are on the crystal's structure and ground state.", "r²SCAN can choose the wrong magnetic order, or give one to a crystal that really has none."], "caution": "The crystal's structure or ground state is in some doubt; see the notes after the results.", "structure": {"cell": {"a": 10.976, "b": 6.035, "c": 4.908, "beta": 89.87}, "sites": [["Cs", "2a", 0, 0, 0], ["Rb", "2a", 0.344, 0, 0.5746], ["Au", "2a", 0.6712, 0, 0.2918], ["F", "2a", 0.497, 0, 0.0806], ["F", "2a", 0.8409, 0, 0.5132], ["F", "4b", 0.1006, 0.2684, 0.5169], ["F", "4b", 0.2435, 0.2665, 0.0711]], "relaxed_in": "r²SCAN", "starting_structure": "a calculated one from the Alexandria database"}, "values": {"sites": {"Cs": {"Vzz_1e21_V_per_m2": -1.69, "asymmetry": 0.19, "isotope": "133Cs", "quadrupole_coupling_size_MHz": 0.14, "highest_NQR_line_MHz": 0.03}, "Rb": {"Vzz_1e21_V_per_m2": 0.85, "asymmetry": 0.02, "isotope": "87Rb", "quadrupole_coupling_size_MHz": 2.74, "highest_NQR_line_MHz": 1.37}, "Au": {"Vzz_1e21_V_per_m2": -26.0, "asymmetry": 0.07, "Vzz_axis": "towards a neighbouring F", "isotope": "197Au", "quadrupole_coupling_size_MHz": 344, "highest_NQR_line_MHz": 172}, "F1": {"Vzz_1e21_V_per_m2": 15.9, "asymmetry": 0.0}, "F2": {"Vzz_1e21_V_per_m2": 16.0, "asymmetry": 0.1}, "F3": {"Vzz_1e21_V_per_m2": 24.2, "asymmetry": 0.05}, "F4": {"Vzz_1e21_V_per_m2": 24.3, "asymmetry": 0.02}}}, "ground_state": {"method": "r²SCAN", "program": "dft", "energy_above_hull_meV_per_atom": 6, "magnetic_order": "antiferromagnetic"}, "notes_on_the_results": {"notes": ["By Löwdin's projections in the DFT code, Au's d orbitals hold 8.55 electrons, and dxy + dx²−y² − (dxz + dyz)/2 − dz² is −0.48, with z along the axis of Vzz. These counts move charge from anions to cations, so they compare only between sites with like neighbours, and to about 0.03 electron. A positive imbalance makes Vzz more positive, but uneven p orbitals, which aren't counted, often outweigh it.", "The gradient at Au is less sure than the known error says. Those of linear gold(I) were 11 to 38% too small, and those of square-planar gold(III) up to 1.9 mm/s off, most of all where the measured one is near zero.", "The remaining notes are on the crystal's structure and ground state.", "Without a U, the gap in r²SCAN of a compound with moments on an open d shell can be several times too narrow."]}, "run_times": {"this_property": ["r²SCAN single point with electric field gradients (18 atoms, 120 k-points, spin-polarised): 1.8 min on 4 vCPUs (Intel Xeon).", "r²SCAN single point (18 atoms, 120 k-points, spin-polarised): 81 s on 16 vCPUs (Intel Xeon).", "Together these used 29 vCPU-minutes."]}}